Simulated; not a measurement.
{"formula": "Ca5Bi3", "space_group": "P6_3/mcm", "property": "plasma frequency and Fermi velocity", "method": {"name": "r²SCAN+rVV10", "program": "The DFT code and BoltzTraP2 26.3.1", "known_error": "In our tests on 28 metals, its plasma frequencies missed the measured ones by 13% in the median and were mostly too high, most of all in the magnets Fe and FeSn, at 1.7 and 2.6 times the measured."}, "notes": ["BoltzTraP2 interpolated the bands from 98 irreducible k-points. The sums over the Fermi surface are at 300 K, without spin–orbit coupling. The plasma frequency is Drude's, unscreened. All electrons are taken to have one mean free path λ, which isn't calculated. Correlations that make electrons heavier are left out.", "These are the figures of the magnetic order that is given, and can change much with that order.", "The remaining notes are on the crystal's structure and ground state.", "r²SCAN+rVV10 can give a metal moments that are too large, or that the real one lacks, and can choose the wrong order."], "caution": "Some of these results are doubtful; see the notes after them.", "values": {"plasma_frequency_eV": 0.76, "rms_fermi_velocity_1e5_m_per_s": 2.49, "resistivity_times_mean_free_path_1e-16_ohm_m2": 234, "lowest_plasma_frequency_eV": 0.51, "highest_plasma_frequency_eV": 1.1, "resistivity_times_mean_free_path_along_best_axis_1e-16_ohm_m2": 116, "resistivity_times_mean_free_path_along_worst_axis_1e-16_ohm_m2": 474, "spin_polarisation_of_current_percent": 7}, "structure": {"cell": {"a": 9.161, "c": 7.05}, "sites": [["Ca", "4d", "1/3", "2/3", 0], ["Ca", "6g", 0.2498, 0, 0.25], ["Bi", "6g", 0.6105, 0, 0.25]], "relaxed_in": "r²SCAN+rVV10", "starting_structure": "a calculated one from the Materials Cloud three-dimensional crystals database, as copied in the data set Massive Atomic Diversity"}, "ground_state": {"method": "r²SCAN+rVV10", "program": "dft", "energy_above_hull_meV_per_atom": 11, "magnetic_order": "ferromagnetic"}, "notes_on_the_results": {"notes": ["The plasma frequency is 0.51 eV in the ab plane and 1.10 along c, with a root mean square of 0.76.", "The resistivity times λ is 474 × 10⁻¹⁶ Ω m² in the ab plane and 116 along c, with a harmonic mean of 234.", "The mean plasma frequency is 0.56 eV for the majority spin and 0.52 eV for the minority spin, which add in squares. In these sums the two spins have 0.04 and 0.07 states per eV and atom, with root-mean-square velocities of 2.95 and 2.16 × 10⁵ m/s. With one relaxation time, the current's spin polarisation is 7%, in favour of the majority spin.", "In this method it has few carriers, whose number rests on a slight overlap of the bands, so these figures are only rough.", "The remaining notes are on the crystal's structure and ground state.", "The crystal lies 11 meV per atom above another structure of this formula, one from the Materials Project in space group Pnma."]}, "run_times": {"this_property": ["r²SCAN+rVV10 single point with band energies, 5 runs (16 atoms, 252 k-points, spin-polarised): from 23 s (bands at 20 k-points) to 73 s (bands at 320 k-points) on 16 vCPUs (AMD EPYC), summing to 3.9 min.", "BoltzTraP2, band interpolation and Boltzmann transport, 3 runs (16 atoms, 9 bands): from 3 s (48 irreducible k-points) to 6 s (20 irreducible k-points) on 4 vCPUs (AMD EPYC), summing to 12 s.", "Together these used 63 vCPU-minutes."]}}